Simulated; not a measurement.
{"series": "Crystals of M2(dmae)2Cl4 (dmae is CN(C)CC[O-])", "what_changes": "the metal M, or the crystal's form", "about": "These values are gathered from the members' own records, and the series may have further members that aren't given here. A pair of members is compared in the methods that have both. The methods disagree on it if two put it in opposite orders, each by more than any stated margin, and it's otherwise too close to tell if one is within that margin. Signs are counted likewise. A percentage is null where the mean size is within the margin. Agreement between methods doesn't show that they're right.", "quantities": [{"quantity": "the static energy of sublimation, in kJ/mol", "methods_and_checks": ["Plane-wave PAW DFT in VASP 6.6.1, at 520 eV, without spin–orbit coupling. rev-vdW-DF2 relaxed the crystal, with its cell and in its starting symmetry unless a mode at Γ proved clearly unstable, and the free molecule. r²SCAN-D4, r²SCAN+rVV10 and, in all but the dearest crystals, PBE0-D4 are single points on those structures. The compound is taken to stay this crystal and to evaporate whole: melting, other crystal forms, the loss of a ligand and decomposition weren't calculated, so a value doesn't show that it can be sublimed. In a check against measurements, rev-vdW-DF2 met our marks for enthalpies and temperatures, but missed our mark for changes between like compounds. They're mostly halides, carbonyls, cyclopentadienyls and β-diketonates, with no amide or alkoxide. Some vibrations, single points and gases' shapes were redone after its first scores. On 69 measured crystals the enthalpy's mean error was 13% in rev-vdW-DF2, 13% in r²SCAN-D4, 19% in r²SCAN+rVV10 and 11% in PBE0-D4, with biases of +8%, +3%, +17% and +3%. Part of that is the measurements', as two of one compound differ by 13% on average, in the 39 that have several. In rev-vdW-DF2 the change between 92 like pairs was off by 14 kJ/mol (81% of its mean size), with the right sign in 40 of the 53 changes of 10 kJ/mol or more. On 29, the kelvins at which a measured pressure is reached were off by 8%, 12%, 8% and 12%, in that order of methods, and the pressures by a mean 1.0, 1.6, 1.0 and 1.7 powers of ten. For the 16 metal-organics, hypothetical packings included, log10 of the calculated pressure over the measured one averaged +1.2, +1.9, +0.1 and +2.4, and 9 M(acac)3's entropies of sublimation were 12 to 20% too high, which r²SCAN+rVV10's high enthalpies offset. Hypothetical packings were off by 24% in 25 enthalpies and 15% in 6 temperatures, in rev-vdW-DF2. The worst temperature, ZrBr4's, was off by -44%."], "members": [{"member": "Al2(dmae)2Cl4 in P2_1/c, hypothetical, packed as its analogue in COD 4326362", "rev-vdW-DF2": 151.0, "r²SCAN-D4": 136.6, "r²SCAN+rVV10": 151.8, "PBE0-D4": 137.1}, {"member": "Ga2(dmae)2Cl4 in P2_1/c, COD 4326362", "rev-vdW-DF2": 148.3, "r²SCAN-D4": 138.0, "r²SCAN+rVV10": 151.2, "PBE0-D4": 139.5}], "agreement": {"margin": 2.0, "all methods": {"on_each_member's_sign": {"agree": 2, "disagree": 0}, "on_each_pair's_order": {"agree": 0, "disagree": 1}}, "r²SCAN-D4 against rev-vdW-DF2": {"on_each_member's_sign": {"agree": 2, "disagree": 0}, "on_each_pair's_order": {"agree": 0, "disagree": 0, "too_close_to_tell": 1}, "mean_difference": -12.4, "mean_absolute_difference_as_percent_of_the_mean_size": 8.3, "mean_absolute_difference_in_changes_between_members_as_percent_of_their_mean_size": 151.9}, "r²SCAN+rVV10 against rev-vdW-DF2": {"on_each_member's_sign": {"agree": 2, "disagree": 0}, "on_each_pair's_order": {"agree": 0, "disagree": 0, "too_close_to_tell": 1}, "mean_difference": 1.85, "mean_absolute_difference_as_percent_of_the_mean_size": 1.2, "mean_absolute_difference_in_changes_between_members_as_percent_of_their_mean_size": 77.8}, "PBE0-D4 against rev-vdW-DF2": {"on_each_member's_sign": {"agree": 2, "disagree": 0}, "on_each_pair's_order": {"agree": 0, "disagree": 1}, "mean_difference": -11.4, "mean_absolute_difference_as_percent_of_the_mean_size": 7.6, "mean_absolute_difference_in_changes_between_members_as_percent_of_their_mean_size": 188.9}}}, {"quantity": "the temperature at which the crystal's vapour pressure is 133 Pa, in K", "methods_and_checks": ["Plane-wave PAW DFT in VASP 6.6.1, at 520 eV, without spin–orbit coupling. rev-vdW-DF2 relaxed the crystal, with its cell and in its starting symmetry unless a mode at Γ proved clearly unstable, and the free molecule. r²SCAN-D4, r²SCAN+rVV10 and, in all but the dearest crystals, PBE0-D4 are single points on those structures. The compound is taken to stay this crystal and to evaporate whole: melting, other crystal forms, the loss of a ligand and decomposition weren't calculated, so a value doesn't show that it can be sublimed. Every method shares rev-vdW-DF2's harmonic vibrations. The crystal has no thermal expansion or disorder, which overstates the entropy of sublimation and the pressure. The gas is ideal, with one conformer and any mirror image. Above its melting point the real pressure is the liquid's, which is lower. In a check against measurements, rev-vdW-DF2 met our marks for enthalpies and temperatures, but missed our mark for changes between like compounds. They're mostly halides, carbonyls, cyclopentadienyls and β-diketonates, with no amide or alkoxide. Some vibrations, single points and gases' shapes were redone after its first scores. On 69 measured crystals the enthalpy's mean error was 13% in rev-vdW-DF2, 13% in r²SCAN-D4, 19% in r²SCAN+rVV10 and 11% in PBE0-D4, with biases of +8%, +3%, +17% and +3%. Part of that is the measurements', as two of one compound differ by 13% on average, in the 39 that have several. In rev-vdW-DF2 the change between 92 like pairs was off by 14 kJ/mol (81% of its mean size), with the right sign in 40 of the 53 changes of 10 kJ/mol or more. On 29, the kelvins at which a measured pressure is reached were off by 8%, 12%, 8% and 12%, in that order of methods, and the pressures by a mean 1.0, 1.6, 1.0 and 1.7 powers of ten. For the 16 metal-organics, hypothetical packings included, log10 of the calculated pressure over the measured one averaged +1.2, +1.9, +0.1 and +2.4, and 9 M(acac)3's entropies of sublimation were 12 to 20% too high, which r²SCAN+rVV10's high enthalpies offset. Hypothetical packings were off by 24% in 25 enthalpies and 15% in 6 temperatures, in rev-vdW-DF2. The worst temperature, ZrBr4's, was off by -44%."], "members": [{"member": "Al2(dmae)2Cl4 in P2_1/c, hypothetical, packed as its analogue in COD 4326362", "rev-vdW-DF2": 556.0, "r²SCAN-D4": 500.0, "r²SCAN+rVV10": 559.0, "PBE0-D4": 502.0}, {"member": "Ga2(dmae)2Cl4 in P2_1/c, COD 4326362", "rev-vdW-DF2": 499.0, "r²SCAN-D4": 485.0, "r²SCAN+rVV10": 531.0, "PBE0-D4": 489.0}], "agreement": {"margin": 5.0, "all methods": {"on_each_member's_sign": {"agree": 2, "disagree": 0}, "on_each_pair's_order": {"agree": 1, "disagree": 0}}, "r²SCAN-D4 against rev-vdW-DF2": {"on_each_member's_sign": {"agree": 2, "disagree": 0}, "on_each_pair's_order": {"agree": 1, "disagree": 0}, "mean_difference": -35.0, "mean_absolute_difference_as_percent_of_the_mean_size": 6.6, "mean_absolute_difference_in_changes_between_members_as_percent_of_their_mean_size": 73.7}, "r²SCAN+rVV10 against rev-vdW-DF2": {"on_each_member's_sign": {"agree": 2, "disagree": 0}, "on_each_pair's_order": {"agree": 1, "disagree": 0}, "mean_difference": 17.5, "mean_absolute_difference_as_percent_of_the_mean_size": 3.3, "mean_absolute_difference_in_changes_between_members_as_percent_of_their_mean_size": 50.9}, "PBE0-D4 against rev-vdW-DF2": {"on_each_member's_sign": {"agree": 2, "disagree": 0}, "on_each_pair's_order": {"agree": 1, "disagree": 0}, "mean_difference": -32.0, "mean_absolute_difference_as_percent_of_the_mean_size": 6.1, "mean_absolute_difference_in_changes_between_members_as_percent_of_their_mean_size": 77.2}}}]}